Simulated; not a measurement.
{"formula": "Mn3Ge5", "space_group": "P-4n2", "property": "electric field gradients and quadrupole couplings", "method": {"name": "r²SCAN", "program": "dft", "known_error": "In our tests on 74 crystals, none a known magnet or with a U, 83 quadrupole couplings lay typically 10% from the measured ones, but small ones can be far off, and in four salts with nearly degenerate d orbitals Fe's Mössbauer splittings were mostly 1.6 to 3 times too large."}, "notes": ["The gradients are for atoms at rest. Vzz is the tensor's principal value of largest size. A coupling is the size of eQVzz/h, for the isotope's tabulated quadrupole moment Q (Stone, IAEA, INDC(NDS)-0833, 2021). A site's number counts its element's sites in the structure's order.", "The gradients are those of the magnetic state, whose order, uneven filling of the orbitals or slight distortion can give a site a gradient or an asymmetry that the structure's symmetry forbids. Where it makes a site's atoms differ, the largest is given. An NQR line leaves out the hyperfine field of that order, which would split it.", "The remaining notes are on the crystal's structure and ground state.", "r²SCAN can give a metal moments that are too large, or that the real one lacks, and can choose the wrong order."], "caution": "Some of these results are doubtful; see the notes after them.", "structure": {"cell": {"a": 5.827, "c": 14.184}, "sites": [["Mn", "2a", 0, 0, 0], ["Mn", "2c", 0, 0.5, 0.25], ["Mn", "4e", 0, 0, 0.3316], ["Mn", "4h", 0, 0.5, 0.5858], ["Ge", "4f", 0.3252, 0.1748, 0.25], ["Ge", "8i", 0.1625, 0.2683, 0.4503], ["Ge", "8i", 0.163, 0.8028, 0.1499]], "relaxed_in": "r²SCAN", "starting_structure": "a calculated one from the Materials Project"}, "values": {"sites": {"Mn1": {"Vzz_1e21_V_per_m2": 0.31, "asymmetry": 0.0, "Vzz_axis": "along c", "isotope": "55Mn", "quadrupole_coupling_size_MHz": 2.51, "highest_NQR_line_MHz": 0.752}, "Mn2": {"Vzz_1e21_V_per_m2": -2.56, "asymmetry": 0.76, "Vzz_axis": "at right angles to c", "isotope": "55Mn", "quadrupole_coupling_size_MHz": 20.5, "highest_NQR_line_MHz": 5.63}, "Mn3": {"Vzz_1e21_V_per_m2": -2.53, "asymmetry": 0.4, "Vzz_axis": "at right angles to c", "isotope": "55Mn", "quadrupole_coupling_size_MHz": 20.2, "highest_NQR_line_MHz": 5.89}, "Mn4": {"Vzz_1e21_V_per_m2": -1.34, "asymmetry": 0.42, "Vzz_axis": "at right angles to c", "isotope": "55Mn", "quadrupole_coupling_size_MHz": 10.7, "highest_NQR_line_MHz": 3.1}, "Ge1": {"Vzz_1e21_V_per_m2": -11.9, "asymmetry": 0.36, "isotope": "73Ge", "quadrupole_coupling_size_MHz": 56.2, "highest_NQR_line_MHz": 9.27}, "Ge2": {"Vzz_1e21_V_per_m2": 18.4, "asymmetry": 0.35, "isotope": "73Ge", "quadrupole_coupling_size_MHz": 87.2, "highest_NQR_line_MHz": 14.4}, "Ge3": {"Vzz_1e21_V_per_m2": 13.1, "asymmetry": 0.95, "isotope": "73Ge", "quadrupole_coupling_size_MHz": 61.9, "highest_NQR_line_MHz": 9.52}}}, "ground_state": {"method": "r²SCAN", "program": "dft", "energy_above_hull_meV_per_atom": 151, "magnetic_order": "ferrimagnetic"}, "notes_on_the_results": {"notes": ["At Mn1, a coarser mesh of k-points changes the gradient by 15%.", "By Löwdin's projections, Mn2's d orbitals hold 5.81 electrons, and dxy + dx²−y² − (dxz + dyz)/2 − dz² is −0.06, with z along the axis of Vzz; Mn3's d orbitals hold 5.83 electrons, and dxy + dx²−y² − (dxz + dyz)/2 − dz² is −0.07, with z along the axis of Vzz; Mn4's d orbitals hold 5.89 electrons, and dxy + dx²−y² − (dxz + dyz)/2 − dz² is −0.04, with z along the axis of Vzz. These counts move charge from anions to cations, so they compare only between sites with like neighbours, and to about 0.03 electron. A positive imbalance makes Vzz more positive, but uneven p orbitals, which aren't counted, often outweigh it.", "At Ge1, Ge2 and Ge3, a coarser mesh of k-points may change the gradient by up to a quarter, or by 0.04 × 10²¹ V/m² where it is small.", "Where the asymmetry is near 1, Vzz's sign and axis say little."]}, "run_times": {"this_property": ["r²SCAN single point with electric field gradients, 2 runs (32 atoms, spin-polarised): 2.2 min (100 k-points) and 4.4 min (200 k-points) on 16 vCPUs (AMD EPYC).", "r²SCAN single point (32 atoms, 196 k-points, spin-polarised): 5.0 min on 16 vCPUs (AMD EPYC).", "Together these used 3.1 vCPU-hours."]}}